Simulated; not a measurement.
{"formula": "La3Cu2Al4", "space_group": "C2/m", "property": "orbital make-up of the electronic states", "method": {"name": "r²SCAN, with Löwdin's projections of the states", "program": "our DFT code", "known_error": "In our tests on 61 crystals, our DFT code and VASP agreed within 0.05 eV on a centre and 1 point on a share nine times in ten, but another choice of orbitals often changes a share by 10 to 60% of itself, and typically moves a centre by 0.1 eV, or by 0.3 for an early metal's d and 0.7 for a metal's p."}, "notes": ["Our DFT code projects the states on free atoms' orbitals, made orthogonal by Löwdin's method, and our own script averages over energy, so counts and shares are approximate.", "A shell's centre is the mean energy of the middle 80% of its filled states, over all its element's atoms, and its marks are the means around their 10% and 90% points. Its count includes its share of the bonds, so a formally empty shell has one too.", "Energies are from the Fermi level, and states are counted down to −12 eV, or −17 for La 5d and Al 3p. A shell may have gaps between its marks, so its centre is a mean and needn't be a level. Weight in a distant band can pull a mark far out, and the centre too.", "Densities of states are of both spins, and are converged to about 5%, except beside narrow peaks and in dips. Those at the Fermi level are averaged over about 0.1 eV, so beside a steep edge they take in its tail.", "The rest of the states lies in shells that aren't named, such as most elements' outer s, or in no orbital, as between the atoms. Most metals' empty p shells aren't projected on, so their neighbours' counts and shares take in part of that weight.", "The d shell of La is wide enough to take in part of the neighbours' states, so its weight in the filled states and at the Fermi level can be too high.", "The f shell of La is empty in the free atom, so its count is mixed in from other states, and its weight in the filled states and at the Fermi level depends much on the projection."], "structure": {"cell": {"a": 10.745, "b": 4.572, "c": 8.613, "beta": 100.34}, "sites": [["La", "2a", 0, 0, 0], ["La", "4i", 0.3855, 0, 0.3013], ["Cu", "4i", 0.3188, 0, 0.6481], ["Al", "4i", 0.1104, 0, 0.4274], ["Al", "4i", 0.2802, 0, 0.9204]], "relaxed_in": "r²SCAN", "starting_structure": "a calculated one from the Alexandria database"}, "values": {"filled_shells": {"La 5d": {"electrons_per_atom": 2.3, "centre_eV": -1.9, "lower_mark_eV": -5.3, "upper_mark_eV": -0.3}, "La 4f": {"electrons_per_atom": 0.1, "centre_eV": -1.34, "lower_mark_eV": -3.9, "upper_mark_eV": -0.2}, "Cu 3d": {"electrons_per_atom": 9.7, "centre_eV": -3.25, "lower_mark_eV": -3.7, "upper_mark_eV": -2.7}, "Al 3p": {"electrons_per_atom": 2.2, "centre_eV": -1.99, "lower_mark_eV": -5.1, "upper_mark_eV": -0.4}}, "states_at_the_fermi_level_per_eV_per_atom": 0.64, "mean_states_per_eV_per_atom_in_ranges_from_the_fermi_level": {"−1.5 to 0 eV": 0.72, "−0.3 to 0 eV": 0.67, "0 to 0.3 eV": 0.76, "0 to 1.5 eV": 0.61}, "shares_at_the_fermi_level_percent": {"La 5d": 44, "Al 3p": 37, "La 4f": 5, "Cu 3d": 4, "the rest": 10}, "states_at_the_fermi_level_per_eV_per_atom_of_its_element": {"La 5d": 0.85, "La 4f": 0.095, "Cu 3d": 0.11, "Al 3p": 0.53}}, "ground_state": {"method": "r²SCAN", "program": "our DFT code", "energy_above_hull_meV_per_atom": 78, "magnetic_order": "none"}, "notes_on_the_results": {"notes": ["Within 1.5 eV of the Fermi level the density of states, per eV and atom and averaged over about 0.1 eV, is highest (0.89) at −0.35 eV. It stays above half of that from −1.78 to +1.23 eV, which reaches beyond those 1.5 eV. Within 1.5 eV of the Fermi level it is lowest (0.44) at +1.30 eV."]}, "run_times": {"this_property": ["Our DFT code, r²SCAN single point with density of states (9 atoms, 405 k-points, 2,048-point k-mesh for the density of states): 38 s on 16 vCPUs (AMD EPYC)."]}}